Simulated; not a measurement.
{"material": "amorphous SiO₂/largely crystalline HfO₂ with an oxide layer of Be, at 10.9×10¹⁴ cations/cm²", "family": "thinner and thicker dipole layers between amorphous silica and largely crystalline hafnia", "design": {"dopant": "Be", "codopant": null, "share": 50, "cations": 12}, "added_cations_1e14_per_cm2": {"Be": 10.88}, "method": "Learned potentials made this structure. NEP89 quenched the two films, and PET-MAD relaxed them, and then, with every mass set to 25 u, melted the middle of the stack at 5000 K, held it at 3200 K for 4.5 ps, cooled it to 1400 K in 9 ps and then to 100 K, and relaxed it. r²SCAN at 500 eV (PAW, Γ point, dipole correction) then relaxed it for up to 12 steps, towards 0.12 eV/Å. Atoms tagged 0 stayed where the potentials put them, and those tagged 2 moved as one body. The undoped stacks' and crystalline oxides' values were calculated beforehand in the DFT code, with the same PAW files. A threshold shift is the vacuum step of a blank, which is the same stack with a layer of HfO₂, less this stack's. The blank's layer has as many cations as this one. What HSE06 adds to the blank is taken from a blank with eight. No cell was tested for whether bonds still join the silica to the hafnia.", "check_against_measurements": "At this dose the method failed its check. With La, Al and Y, mean shifts from the blank were 0.37 V off, where predicting no shift gives 0.29, though the three came out in the measured order. From the stack with no layer, which wasn't the check's zero, they were 0.20 V off. The measured values were interpolated or scaled from other doses, and the other elements and quantities are unchecked at this one. No measured shift was compared for Be.", "limits": "There is no silicon channel, gate metal or fixed charge, and the layer was put at the interface by hand. The potentials have no explicit long-range electrostatics. PET-MAD's energies favour large dipoles more than r²SCAN's do, so it probably exaggerates differences between layers. The slab's free faces can set its gap. The melt's height is fixed by an assumed volume for each oxide, which the added thickness mostly repeats.", "note": "This is one small glass. Its step scatters from glass to glass by 0.6 to 1.2 V, depending on the layer, so only the mean of many is a prediction. A state's shares are as the DFT code divides it among the atoms, and another division would give other shares.", "zero_of_the_shifts": "The blank only adds HfO₂ to HfO₂, which should shift nothing, yet its vacuum step lies 0.41 ± 0.05 V from that of the stack with no layer, for an unknown cause. So the zero of these shifts is unsure by about that much, and those from the blank were mostly more negative than the measured ones. This layer's mean shift is negative from the blank and positive from the stack with no layer, so the calculation doesn't show which way it moves a threshold.", "threshold_shift_of_all_cells_V": {"mean": -0.054, "standard_error": 0.084, "cells": 128, "mean_from_the_stack_with_no_layer": 0.356}, "r2SCAN": {"vacuum_step_hafnia_less_silica_eV": -2.868, "slab_gap_eV": 2.863, "highest_filled_state_shares": {"Si": 0.03, "O": 0.94, "Hf": 0.0, "Be": 0.03}, "lowest_empty_state_shares": {"Si": 0.0, "O": 0.4, "Hf": 0.6, "Be": 0.0}, "threshold_shift_V": 1.114, "largest_force_left_eV_per_angstrom": 0.092, "dopants": {"Be": {"effective_coordination_number": 3.03, "oxygen_bond_angstrom": 1.567, "share_of_its_oxygens_on_Si": 0.62, "share_of_its_oxygens_on_Hf": 0.38}}, "Si_O_Si_bridges": 38, "oxygens_on_one_Si": 21, "O_O_bonds": 0}, "structure_from_the_learned_potentials": {"cell_angstrom": [10.5, 10.5, 28.0], "elements": "Si O O O O O O O O O Si O Si O O Si Si Si O O O O Si O O O O O Si O O Si O O O Si Si O O O O O O O O Si O Si O O Si Si Si O Si Si Si Si O O Si O O Si O O O Si O O Si O O O Hf Hf Hf O O Hf Hf O O O O Hf O O O Hf O O Hf O O O Hf O O Hf Hf Hf O Hf O O O O Hf O Hf O O O Hf Hf O O O O Hf O Hf O Hf O O O O Hf O O O O O O O Hf O O O O Hf Hf O Be Be Be O Be O O O O O Be O Be Be Be Be Be Be O Be O O O", "tags": "101111111000101100001001001001001111110001001000101111111000110011000111211211111111222211121212121221211221222221112122212122121222112111211222111111111111111111111111", "positions_angstrom": [[5.296, 6.208, 12.926], [1.604, 3.578, 8.583], [8.225, 9.933, 10.05], [0.713, 2.335, 10.712], [6.307, 6.648, 11.716], [6.675, 10.213, 12.261], [8.935, 2.811, 11.968], [5.375, 4.599, 10.495], [4.898, 10.434, 10.586], [5.848, 6.997, 8.946], [1.526, 3.075, 7.05], [8.261, 9.441, 5.319], [8.163, 9.793, 11.66], [1.726, 1.472, 6.985], [8.639, 5.798, 12.607], [9.618, 5.682, 13.908], [8.939, 3.014, 5.965], [4.393, 4.19, 6.992], [9.164, 0.213, 7.442], [5.529, 4.785, 5.934], [2.735, 1.028, 9.713], [5.599, 0.946, 6.148], [9.341, 0.075, 5.824], [8.386, 8.242, 11.997], [7.541, 5.536, 7.503], [2.897, 3.779, 6.386], [5.551, 2.236, 11.916], [0.413, 10.182, 5.562], [8.28, 0.438, 8.762], [1.629, 5.271, 10.84], [4.138, 5.215, 8.225], [7.196, 8.347, 5.951], [8.948, 1.826, 9.469], [4.452, 0.113, 13.185], [0.553, 10.103, 10.192], [8.873, 0.225, 14.335], [1.26, 8.84, 9.336], [5.681, 4.624, 13.281], [1.435, 9.415, 7.802], [3.192, 10.084, 5.914], [8.231, 4.339, 5.262], [9.125, 0.073, 12.723], [5.116, 2.912, 7.688], [6.744, 0.899, 8.477], [8.217, 6.663, 9.89], [7.1, 5.345, 5.944], [7.702, 2.66, 6.989], [7.386, 6.855, 8.447], [2.814, 8.952, 9.836], [7.171, 6.848, 5.263], [9.614, 2.872, 10.512], [4.852, 5.806, 9.54], [1.477, 0.856, 10.746], [3.708, 6.025, 12.649], [3.718, 10.24, 9.528], [7.895, 6.784, 11.497], [5.362, 0.683, 11.899], [1.708, 10.411, 6.546], [7.702, 8.119, 7.48], [9.097, 1.572, 5.173], [9.758, 6.044, 16.923], [8.964, 7.63, 17.046], [4.488, 10.1, 8.143], [6.295, 1.896, 7.286], [0.567, 7.388, 9.468], [9.222, 1.867, 14.665], [5.653, 8.899, 5.969], [4.717, 10.113, 6.534], [10.487, 3.394, 6.476], [10.048, 4.387, 10.014], [2.679, 6.426, 11.42], [3.726, 6.696, 10.249], [4.665, 5.971, 22.826], [1.161, 6.046, 19.238], [4.97, 5.829, 17.565], [6.104, 9.474, 21.3], [10.186, 2.498, 16.517], [3.951, 3.976, 18.278], [4.144, 7.525, 18.488], [7.514, 0.732, 18.692], [2.183, 7.709, 18.548], [0.363, 0.822, 17.235], [6.329, 2.475, 19.197], [0.19, 4.428, 17.183], [2.223, 5.973, 22.775], [0.853, 2.474, 21.295], [9.916, 9.473, 22.826], [4.989, 0.724, 21.009], [1.98, 9.216, 17.012], [4.989, 2.497, 17.233], [2.104, 8.109, 14.666], [10.238, 7.724, 21.012], [4.969, 9.281, 17.719], [4.99, 7.722, 21.013], [6.398, 5.924, 19.184], [10.239, 4.224, 21.01], [10.331, 9.2, 16.98], [2.223, 2.474, 22.768], [1.888, 5.371, 14.949], [8.769, 4.222, 22.403], [6.106, 2.473, 21.305], [7.585, 4.123, 18.712], [9.916, 5.973, 22.826], [7.656, 7.675, 18.573], [4.414, 9.33, 15.778], [4.989, 4.222, 21.012], [2.265, 0.721, 20.813], [8.761, 9.746, 18.234], [0.854, 5.974, 21.3], [2.223, 9.477, 22.773], [3.517, 4.221, 22.401], [7.474, 2.476, 22.782], [7.517, 4.219, 20.819], [5.992, 0.66, 17.368], [1.965, 4.333, 18.571], [5.69, 9.373, 14.278], [7.517, 0.728, 20.819], [1.256, 2.499, 19.107], [7.516, 7.723, 20.818], [4.664, 9.472, 22.824], [3.517, 0.721, 22.398], [8.618, 2.427, 17.933], [6.103, 5.972, 21.302], [10.327, 4.158, 13.842], [3.518, 7.722, 22.402], [7.474, 9.476, 22.773], [6.444, 9.389, 19.188], [2.267, 4.225, 20.814], [0.878, 9.328, 19.15], [8.768, 7.722, 22.402], [9.917, 2.472, 22.823], [10.238, 0.722, 21.008], [3.139, 1.55, 17.161], [9.052, 5.588, 15.469], [4.664, 2.47, 22.827], [4.593, 5.404, 15.596], [3.593, 9.937, 18.934], [2.003, 0.563, 18.589], [7.474, 5.974, 22.775], [8.837, 5.693, 18.301], [6.344, 4.216, 17.207], [2.266, 7.723, 20.818], [0.854, 9.473, 21.298], [8.769, 0.723, 22.403], [4.892, 2.82, 15.345], [2.634, 9.337, 15.5], [1.208, 3.868, 9.975], [5.135, 4.185, 14.714], [1.968, 0.644, 12.243], [1.206, 4.07, 14.669], [9.897, 9.836, 15.192], [2.835, 5.907, 17.306], [5.586, 7.462, 13.93], [6.236, 7.599, 17.196], [0.632, 7.043, 16.72], [1.269, 6.861, 15.19], [2.45, 0.294, 14.868], [2.425, 1.54, 15.721], [0.393, 5.929, 10.019], [2.844, 0.361, 13.399], [9.465, 2.886, 13.356], [1.35, 7.805, 13.349], [5.557, 3.753, 11.75], [0.142, 6.916, 13.951], [3.09, 5.553, 15.796], [1.807, 7.646, 11.958], [1.428, 2.736, 15.428], [7.385, 10.267, 14.809]]}, "structure_after_r2SCAN": {"cell_angstrom": [10.5, 10.5, 28.0], "elements": "Si O O O O O O O O O Si O Si O O Si Si Si O O O O Si O O O O O Si O O Si O O O Si Si O O O O O O O O Si O Si O O Si Si Si O Si Si Si Si O O Si O O Si O O O Si O O Si O O O Hf Hf Hf O O Hf Hf O O O O Hf O O O Hf O O Hf O O O Hf O O Hf Hf Hf O Hf O O O O Hf O Hf O O O Hf Hf O O O O Hf O Hf O Hf O O O O Hf O O O O O O O Hf O O O O Hf Hf O Be Be Be O Be O O O O O Be O Be Be Be Be Be Be O Be O O O", "tags": "101111111000101100001001001001001111110001001000101111111000110011000111211211111111222211121212121221211221222221112122212122121222112111211222111111111111111111111111", "positions_angstrom": [[5.301, 6.229, 12.849], [1.604, 3.578, 8.583], [8.222, 9.892, 10.007], [0.673, 2.349, 10.704], [6.288, 6.704, 11.64], [6.656, 10.205, 12.203], [8.871, 2.86, 11.916], [5.4, 4.617, 10.469], [4.856, 10.483, 10.557], [5.848, 6.997, 8.946], [1.526, 3.075, 7.05], [8.261, 9.441, 5.319], [8.148, 9.788, 11.606], [1.726, 1.472, 6.985], [8.592, 5.791, 12.533], [9.573, 5.703, 13.817], [8.939, 3.014, 5.965], [4.393, 4.19, 6.992], [9.164, 0.213, 7.442], [5.529, 4.785, 5.934], [2.686, 1.042, 9.646], [5.599, 0.946, 6.148], [9.341, 0.075, 5.824], [8.373, 8.252, 11.999], [7.541, 5.536, 7.503], [2.897, 3.779, 6.386], [5.591, 2.259, 11.893], [0.413, 10.182, 5.562], [8.28, 0.438, 8.762], [1.618, 5.255, 10.827], [4.138, 5.215, 8.225], [7.196, 8.347, 5.951], [8.933, 1.819, 9.467], [4.453, 0.135, 13.133], [0.523, 10.105, 10.174], [8.865, 0.254, 14.228], [1.248, 8.843, 9.326], [5.722, 4.65, 13.192], [1.435, 9.415, 7.802], [3.192, 10.084, 5.914], [8.231, 4.339, 5.262], [9.106, 0.124, 12.622], [5.116, 2.912, 7.688], [6.744, 0.899, 8.477], [8.24, 6.685, 9.864], [7.1, 5.345, 5.944], [7.702, 2.66, 6.989], [7.386, 6.855, 8.447], [2.797, 8.973, 9.847], [7.171, 6.848, 5.263], [9.584, 2.897, 10.475], [4.854, 5.811, 9.521], [1.444, 0.874, 10.691], [3.711, 6.034, 12.613], [3.684, 10.263, 9.498], [7.878, 6.812, 11.45], [5.363, 0.714, 11.85], [1.708, 10.411, 6.546], [7.702, 8.119, 7.48], [9.097, 1.572, 5.173], [9.712, 6.072, 16.795], [8.91, 7.66, 16.88], [4.488, 10.1, 8.143], [6.295, 1.896, 7.286], [0.561, 7.386, 9.445], [9.204, 1.886, 14.576], [5.653, 8.899, 5.969], [4.717, 10.113, 6.534], [10.487, 3.394, 6.476], [10.032, 4.404, 9.978], [2.669, 6.411, 11.382], [3.714, 6.696, 10.22], [4.603, 6.001, 22.637], [1.128, 6.064, 19.062], [4.929, 5.871, 17.369], [6.042, 9.504, 21.11], [10.154, 2.524, 16.384], [3.909, 4.021, 18.098], [4.106, 7.551, 18.324], [7.462, 0.764, 18.503], [2.147, 7.735, 18.372], [0.309, 0.839, 17.084], [6.271, 2.513, 19.014], [0.132, 4.479, 17.033], [2.162, 6.003, 22.586], [0.792, 2.503, 21.105], [9.854, 9.503, 22.637], [4.927, 0.754, 20.819], [1.951, 9.257, 16.872], [4.94, 2.526, 17.064], [2.064, 8.123, 14.573], [10.176, 7.753, 20.822], [4.906, 9.32, 17.56], [4.928, 7.752, 20.824], [6.338, 5.951, 18.997], [10.178, 4.254, 20.821], [10.295, 9.221, 16.829], [2.162, 2.503, 22.578], [1.841, 5.408, 14.806], [8.708, 4.251, 22.214], [6.045, 2.503, 21.115], [7.53, 4.157, 18.526], [9.854, 6.002, 22.637], [7.598, 7.72, 18.386], [4.374, 9.344, 15.623], [4.928, 4.252, 20.823], [2.203, 0.75, 20.623], [8.702, 9.781, 18.06], [0.793, 6.004, 21.111], [2.162, 9.506, 22.584], [3.455, 4.25, 22.211], [7.413, 2.506, 22.593], [7.456, 4.248, 20.63], [5.941, 0.69, 17.197], [1.923, 4.363, 18.379], [5.715, 9.385, 14.164], [7.455, 0.758, 20.63], [1.184, 2.54, 18.92], [7.454, 7.752, 20.629], [4.603, 9.502, 22.634], [3.456, 0.751, 22.209], [8.563, 2.46, 17.766], [6.042, 6.002, 21.113], [10.286, 4.177, 13.768], [3.457, 7.751, 22.212], [7.412, 9.506, 22.584], [6.39, 9.427, 19.014], [2.205, 4.254, 20.625], [0.809, 9.348, 18.975], [8.707, 7.752, 22.213], [9.856, 2.501, 22.634], [10.176, 0.752, 20.819], [3.1, 1.579, 17.033], [8.983, 5.615, 15.36], [4.603, 2.5, 22.637], [4.556, 5.426, 15.421], [3.529, 9.938, 18.794], [1.952, 0.583, 18.423], [7.413, 6.004, 22.586], [8.79, 5.735, 18.173], [6.298, 4.248, 17.022], [2.205, 7.752, 20.628], [0.792, 9.503, 21.109], [8.708, 0.752, 22.214], [4.832, 2.837, 15.186], [2.616, 9.365, 15.368], [1.182, 3.876, 9.957], [5.114, 4.201, 14.573], [1.974, 0.673, 12.174], [1.18, 4.098, 14.548], [9.906, 9.839, 15.033], [2.801, 5.961, 17.122], [5.62, 7.471, 13.865], [6.192, 7.651, 17.013], [0.588, 7.077, 16.613], [1.216, 6.89, 15.079], [2.424, 0.328, 14.761], [2.401, 1.578, 15.59], [0.392, 5.929, 9.973], [2.859, 0.389, 13.309], [9.418, 2.922, 13.284], [1.301, 7.829, 13.261], [5.611, 3.772, 11.706], [0.081, 6.95, 13.865], [3.06, 5.612, 15.609], [1.79, 7.631, 11.899], [1.418, 2.785, 15.346], [7.389, 10.304, 14.74]]}, "run_times": ["melt and quench of 2 cells with the learned potential PET-MAD, 64 runs (168 atoms): 2,757 to 4,748 s each on 4 vCPUs (AMD EPYC, Intel Xeon).", "r²SCAN relaxation, 128 runs (168 atoms): 110 to 756 s each on 16 vCPUs (AMD EPYC, Intel Xeon).", "HSE06 single point, 4 runs (168 atoms): 396 to 638 s each on 16 vCPUs (AMD EPYC, Intel Xeon)."]}